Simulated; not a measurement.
{"title": "AsH₃(g) → AsH₂* + H*, at two bonded surface atoms (bare Si and bare Ge) on otherwise H-covered Si(110)", "sort": "dissociative adsorption", "process": "epitaxy on Si from the vapour, or its doping, pretreatment or contamination", "equation": "AsH₃(g) → AsH₂* + H*", "surface": "H-covered Si(110): unreconstructed. Each dangling bond bears H, except at the reacting site. The site is two bonded surface atoms (Si and Ge), which are bare. What it costs to uncover a site isn't counted. In the equation, * marks a group on the surface.", "molecules": ["arsine"], "series": [{"series": "dissociative adsorption, as the site's atoms change (reaction: AsH₃(g) → AsH₂* + H*; crystal: Si; face: (110); cover of the other sites: H; site: two bonded surface atoms)", "what_changes": "the site's atoms", "here": "at two bonded surface atoms (bare Si and bare Ge)"}, {"series": "dissociative adsorption, as the face changes (reaction: AsH₃(g) → AsH₂* + H*; crystal: Si; cover of the other sites: H; site's atoms: Si and Ge)", "what_changes": "the face", "here": "(110), at two bonded surface atoms (bare Si and bare Ge)"}, {"series": "dissociative adsorption, as the reaction changes (crystal: Si; face: (110); cover of the other sites: H; at two bonded surface atoms (bare Si and bare Ge))", "what_changes": "the reaction", "here": "AsH₃(g) → AsH₂* + H*"}], "method": {"slab": "The slab has 5 atomic layers, and was built at the bulk's r²SCAN+rVV10 lattice constants. Its lowest layer is held, as is the underside's ending of H. The top's reconstruction and cover were chosen, and weren't tested against others. For this record DFT relaxed all but the 24 held atoms of the slab's 82 (GeSi₅₉H₂₂), in a periodic cell of 11.53 by 10.87 Å at 90° (1.25 nm²) that is 25 Å high.", "dft": "Plane-wave PAW DFT in our DFT code, with a cutoff of 510 eV (around which the plane waves fade out), a 2×2 mesh of k-points shifted from Γ by 0.5 and 0.5 of a step, Gaussian smearing of 0.02 eV and a dipole correction. Each gas is one molecule in a box, at the same cutoff. Structures were converged on r²SCAN+rVV10's own forces, to 0.03 eV/Å unless a doubt says otherwise, by our optimiser, in which a learned potential only chooses the next point. Each energy is then a single point with a search for lower electronic states, magnetic ones included. The values in HSE06-D3(BJ), rev-vdW-DF2 and RPBE are such single points on r²SCAN+rVV10's structures, and not those methods' own minima or saddles. RPBE has no dispersion term, so can put a state that dispersion binds, as it does a large adsorbed molecule, far too high.", "search": "Paths were searched with the potential PET-MAD (PET-MAD-S 1.6, learned from r²SCAN without spin), with D3(BJ) added. From 2 choices of reacting atoms it relaxed 103 poses with the bonds half made, tried to climb from 16 of them to saddles, and drove the bonds from 10 other starts, and found 25 paths, repeats included. The choices were of these sorts: AsH₂ goes to the Si atom and H to the Ge atom; AsH₂ goes to the Ge atom and H to the Si atom. 5 of the lowest paths were then tried in DFT. The record gives one that runs downhill from the gas if there is one, and otherwise the lowest, preferring those without side reactions. Each saddle has a negative curvature in DFT, and was followed down on both sides. A lower path, or another reaction altogether, may exist. Any barrier between the gas and the path's start wasn't searched for in DFT.", "clusters": "A value “on a cluster” is the slab's in HSE06-D3(BJ), plus the named method's less HSE06-D3(BJ)'s on H15AsGeSi5, which is cut from each structure around the reacting atoms, with H on its 10 cut bonds. A gas is its own cluster. Those runs are our DFT code's, all-electron and scalar-relativistic, with the functionals in x2c-TZVPPall with added diffuse functions, and with no counterpoise correction. CCSD(T) is on restricted Hartree–Fock orbitals, with a frozen core and frozen natural orbitals, in x2c-TZVPPall, and MP2 adds the step to x2c-QZVPPall with diffuse functions, without extrapolating. Whatever the cluster leaves out, such as most of a molecule's binding by dispersion, stays the hybrid's. As a test of the cut, the change from r²SCAN+rVV10 to HSE06-D3(BJ) in the barrier differs by 0.03 eV between cluster and slab, or 6% of that value.", "zero_point_terms": "They are harmonic, from the vibrations of 12 atoms at and around the reacting bonds, with all the others held. Each is for r²SCAN+rVV10's own states, and needn't suit a method whose value is between others.", "warnings": "The optimiser's points go through the program's interface for dynamics, which can warn of a trajectory's energy whenever the search jumps to an unrelated structure. A real change of electronic state at a given structure shows against its single point, and is then listed as a doubt."}, "known_errors": ["This sort of step missed our check against measurements. Against 3 measured activation energies of hydrides' and HCl's sticking on Si(001) and Ge(001), with zero-point terms added and the lowest of our mechanisms for each, r²SCAN+rVV10 was off by 0.33 eV on average (98% of their mean size), and too low in each. On the same structures the error was 0.26 eV (77%) in HSE06-D3(BJ), 0.21 eV (62%) in rev-vdW-DF2, 0.19 eV (57%) in RPBE. An apparent activation energy of sticking is only a rough measure of the saddle's energy from the gas.", "In 94 random steps of this kind, a second search with two to four times the tries found a path more than 0.1 eV lower, or one with no barrier, in 6, where barriers averaged 1.0 eV. Six slower ones hadn't ended, and neither search can find a mechanism that wasn't among its routes.", "On our structures, mostly of non-metals, VASP's single points repeated 133 of r²SCAN+rVV10's barriers to 0.008 eV on average (1% of their mean size), and 159 reaction energies to 0.012 eV (1%). A finer k-mesh moved such values by under 0.01 eV on average (under 1%), and by 0.17 eV at most.", "Energies are electronic ones, extrapolated to no smearing, with no zero-point, thermal or entropy terms and no spin–orbit coupling. They hold for this slab and coverage, and the slab's size wasn't varied for this case."], "reacting_bonds": {"site_and_mechanism": "AsH₂ goes to the Si atom and H to the Ge atom", "bonds_to_form": ["As83–Si5", "H84–Ge2"], "bonds_to_break": ["As83–H84"]}, "outcome": "One saddle was found on the path.", "values": [{"quantity": "barrier", "definition": "The energy of the saddle less that of the path's start.", "eV": {"r²SCAN+rVV10": 0.55, "CCSD(T) on a cluster": 0.73, "HSE06-D3(BJ)": 0.63, "rev-vdW-DF2": 0.55, "RPBE": 0.54, "ωB97M-V on a cluster": 0.84}, "agreement": "The slab's 3 methods with dispersion span 0.08 eV, or 15% of r²SCAN+rVV10's value.", "zero_point_term_to_add_eV": {"r²SCAN+rVV10": -0.1}}, {"quantity": "saddle's energy from the gas", "definition": "The energy of the saddle less that of the reactants apart. It's negative where the saddle lies below the gas's level.", "eV": {"r²SCAN+rVV10": -0.26, "CCSD(T) on a cluster": -0.1, "HSE06-D3(BJ)": -0.35, "rev-vdW-DF2": -0.09, "RPBE": 0.41, "ωB97M-V on a cluster": -0.03}, "agreement": "The slab's 3 methods with dispersion agree on the sign, and span 0.26 eV, or 100% of r²SCAN+rVV10's value. RPBE, without dispersion, has the opposite sign to r²SCAN+rVV10.", "zero_point_term_to_add_eV": {"r²SCAN+rVV10": -0.02}}, {"quantity": "reverse barrier", "definition": "The energy of the saddle less that of the path's end.", "eV": {"r²SCAN+rVV10": 1.88, "CCSD(T) on a cluster": 2.12, "HSE06-D3(BJ)": 1.9, "rev-vdW-DF2": 1.73, "RPBE": 1.72, "ωB97M-V on a cluster": 2.19}, "agreement": "The slab's 3 methods with dispersion span 0.17 eV, or 9% of r²SCAN+rVV10's value.", "zero_point_term_to_add_eV": {"r²SCAN+rVV10": -0.09}}, {"quantity": "adsorption energy", "definition": "The energy of the path's start less that of the reactants apart. It's negative where the gas binds. In that state Si5–As83 formed already, though none of the step's bonds has parted. Only places near the reacting sites were searched.", "eV": {"r²SCAN+rVV10": -0.8, "CCSD(T) on a cluster": -0.83, "HSE06-D3(BJ)": -0.98, "rev-vdW-DF2": -0.65, "RPBE": -0.13, "ωB97M-V on a cluster": -0.87}, "agreement": "The slab's 3 methods with dispersion agree on the sign, and span 0.33 eV, or 41% of r²SCAN+rVV10's value. RPBE, without dispersion, has the same sign as r²SCAN+rVV10.", "zero_point_term_to_add_eV": {"r²SCAN+rVV10": 0.08}}, {"quantity": "reaction energy", "definition": "The energy of the path's end less that of the reactants apart. It's negative where the step releases energy. The product is the minimum in which this path ends, and may not be the lowest.", "eV": {"r²SCAN+rVV10": -2.13, "CCSD(T) on a cluster": -2.22, "HSE06-D3(BJ)": -2.25, "rev-vdW-DF2": -1.82, "RPBE": -1.31, "ωB97M-V on a cluster": -2.22}, "agreement": "The slab's 3 methods with dispersion agree on the sign, and span 0.43 eV, or 20% of r²SCAN+rVV10's value. RPBE, without dispersion, has the same sign as r²SCAN+rVV10.", "zero_point_term_to_add_eV": {"r²SCAN+rVV10": 0.07}}, {"quantity": "reaction energy to the lowest product found", "definition": "The same equation's energy, to the lowest product of a separate search over sites and conformers, which a learned potential proposed and DFT relaxed. No path to that product was calculated. This case's series take this value. Its route or site, before it relaxed: AsH₂ goes to the Ge atom and H to the Si atom. In it Ge2 is bonded to Si4, Si5, Si14 and As83; Si5 is bonded to H84, Si3, Si17 and Ge2; As83 is bonded to H86, H85 and Ge2; H84 is bonded to Si5.", "eV": {"r²SCAN+rVV10": -2.3, "HSE06-D3(BJ)": -2.42, "rev-vdW-DF2": -2.02, "RPBE": -1.52}, "agreement": "The slab's 3 methods with dispersion agree on the sign, and span 0.40 eV, or 17% of r²SCAN+rVV10's value. RPBE, without dispersion, has the same sign as r²SCAN+rVV10."}], "rate_constants": {"about": "log₁₀ of rates in s⁻¹ over one saddle at one site, by harmonic transition-state theory. Each takes its method's energies, and r²SCAN+rVV10's quantum vibrations of the atoms that the zero-point terms cover, with those under 50 cm⁻¹ raised to that. The spread is that of the methods with dispersion. It isn't the whole error, since tunnelling, other paths, anharmonic motion and the other atoms' entropy are left out. None is given where a barrier is too low for the theory, or from a molecule that the method binds by under 3kT. They haven't been checked against measurements, and aren't rates of growth or etching.", "tables": [{"of": "From the gas over the saddle. It's for a free site and an ideal gas at 1 Torr, and holds while adsorbed molecules mostly desorb again. None is given where they would mostly fill the site.", "rates": [{"celsius": 400, "log10_per_second": {"r²SCAN+rVV10": 4.0, "CCSD(T) on a cluster": 2.8, "HSE06-D3(BJ)": null, "rev-vdW-DF2": 2.8, "RPBE": -1.0, "ωB97M-V on a cluster": 2.3}}, {"celsius": 600, "log10_per_second": {"r²SCAN+rVV10": 3.7, "CCSD(T) on a cluster": 2.8, "HSE06-D3(BJ)": 4.2, "rev-vdW-DF2": 2.7, "RPBE": -0.2, "ωB97M-V on a cluster": 2.3}, "spread_in_decades": 1.9}, {"celsius": 800, "log10_per_second": {"r²SCAN+rVV10": 3.5, "CCSD(T) on a cluster": 2.8, "HSE06-D3(BJ)": 4.0, "rev-vdW-DF2": 2.7, "RPBE": 0.4, "ωB97M-V on a cluster": 2.4}, "spread_in_decades": 1.6}, {"celsius": 1000, "log10_per_second": {"r²SCAN+rVV10": 3.4, "CCSD(T) on a cluster": 2.8, "HSE06-D3(BJ)": 3.8, "rev-vdW-DF2": 2.8, "RPBE": 0.8, "ωB97M-V on a cluster": 2.5}, "spread_in_decades": 1.3}]}, {"of": "From the path's start over the saddle. The molecule can desorb instead, so this doesn't rank gases by how readily they react.", "rates": [{"celsius": 400, "log10_per_second": {"r²SCAN+rVV10": 9.1, "CCSD(T) on a cluster": 7.8, "HSE06-D3(BJ)": 8.5, "rev-vdW-DF2": 9.1, "RPBE": null, "ωB97M-V on a cluster": 6.9}, "spread_in_decades": 2.2}, {"celsius": 600, "log10_per_second": {"r²SCAN+rVV10": 9.9, "CCSD(T) on a cluster": 8.9, "HSE06-D3(BJ)": 9.5, "rev-vdW-DF2": 9.9, "RPBE": null, "ωB97M-V on a cluster": 8.3}, "spread_in_decades": 1.6}, {"celsius": 800, "log10_per_second": {"r²SCAN+rVV10": 10.5, "CCSD(T) on a cluster": 9.6, "HSE06-D3(BJ)": 10.1, "rev-vdW-DF2": 10.5, "RPBE": null, "ωB97M-V on a cluster": 9.1}, "spread_in_decades": 1.4}, {"celsius": 1000, "log10_per_second": {"r²SCAN+rVV10": 10.8, "CCSD(T) on a cluster": 10.1, "HSE06-D3(BJ)": 10.5, "rev-vdW-DF2": 10.8, "RPBE": null, "ωB97M-V on a cluster": 9.7}, "spread_in_decades": 1.1}]}, {"of": "Backwards from the path's end over the saddle.", "rates": [{"celsius": 400, "log10_per_second": {"r²SCAN+rVV10": -0.4, "CCSD(T) on a cluster": -2.2, "HSE06-D3(BJ)": -0.5, "rev-vdW-DF2": 0.8, "RPBE": 0.8, "ωB97M-V on a cluster": -2.7}, "spread_in_decades": 3.5}, {"celsius": 600, "log10_per_second": {"r²SCAN+rVV10": 2.8, "CCSD(T) on a cluster": 1.4, "HSE06-D3(BJ)": 2.6, "rev-vdW-DF2": 3.6, "RPBE": 3.7, "ωB97M-V on a cluster": 1.0}, "spread_in_decades": 2.6}, {"celsius": 800, "log10_per_second": {"r²SCAN+rVV10": 4.7, "CCSD(T) on a cluster": 3.6, "HSE06-D3(BJ)": 4.6, "rev-vdW-DF2": 5.5, "RPBE": 5.5, "ωB97M-V on a cluster": 3.3}, "spread_in_decades": 2.2}, {"celsius": 1000, "log10_per_second": {"r²SCAN+rVV10": 6.1, "CCSD(T) on a cluster": 5.1, "HSE06-D3(BJ)": 6.0, "rev-vdW-DF2": 6.7, "RPBE": 6.7, "ωB97M-V on a cluster": 4.9}, "spread_in_decades": 1.8}]}]}, "states": {"about": "All of these are r²SCAN+rVV10's, unless a key names another method. An atom's number is its place in the cell, and a bonded neighbour is any atom within about 1.3 times the sum of the covalent radii, which at a saddle can be a mere contact. Energies count from the surface before the step, with any arriving gas far away. An imaginary wavenumber is from DFT's curvature along a direction that the optimiser's model gave, so its size is a lower limit. Stiff vibrations are the harmonic ones above 1300 cm⁻¹, of the atoms around the reacting bonds alone. Bader's charges are left out where their basins were doubtful, and on a slab with covalent bonds between like atoms, where their signs can mislead. Löwdin's are on another scale, and are too positive by the electrons that their orbitals miss, as their mean shows. A slab's gap and edges are those of the whole thin slab at its k-points, surface states and underside included, so they aren't the material's own. Those points omit Γ, so they can overstate even the slab's gap, and serve only to compare states. Where a molecule has no bound empty level, its LUMO is a state of its box. The dipole is the whole cell's, and is positive where its positive end is on top.", "in_order": [{"state": "the surface before the step", "is": "a minimum", "stiff_vibrations_per_cm": [2132, 2157], "bonded_neighbours_Å": {"Ge2": "Si5 2.35, Si4 2.44, Si14 2.51", "Si5": "Si17 2.33, Si3 2.33, Ge2 2.35"}, "loewdin_charges_e": {"Ge2": -0.17, "Si5": 0.23, "mean of all atoms": 0.04}, "gap_eV": {"r²SCAN+rVV10": 1.13, "HSE06-D3(BJ)": 1.54}, "band_edges_from_the_vacuum_eV": {"r²SCAN+rVV10": {"highest_filled": -5.25, "lowest_empty": -4.12}, "HSE06-D3(BJ)": {"highest_filled": -5.45, "lowest_empty": -3.91}}, "dipole_e_Å": -0.06}, {"state": "the arriving gas", "is": "a molecule of AsH₃", "lengths_Å": {"As83–H84": 1.52}, "stiff_vibrations_per_cm": [2189, 2204, 2204], "bonded_neighbours_Å": {"As83": "H86 1.52, H85 1.52, H84 1.52", "H84": "As83 1.52"}, "loewdin_charges_e": {"As83": 0.09, "H84": 0.03, "mean of all atoms": 0.04}, "homo_lumo_gap_eV": {"r²SCAN+rVV10": 6.79, "HSE06-D3(BJ)": 6.85}}, {"state": "the path's start", "is": "a minimum", "energy_eV": -0.8, "lengths_Å": {"As83–Si5": 2.44, "H84–Ge2": 3.55, "As83–H84": 1.5}, "stiff_vibrations_per_cm": [2103, 2128, 2232, 2260, 2270], "bonded_neighbours_Å": {"Ge2": "Si5 2.41, Si4 2.44, Si14 2.44", "Si5": "Si3 2.35, Si17 2.35, Ge2 2.41, As83 2.44", "As83": "H84 1.50, H85 1.50, H86 1.50, Si5 2.44", "H84": "As83 1.50"}, "loewdin_charges_e": {"Ge2": -0.28, "Si5": 0.14, "As83": 0.42, "H84": 0.06, "mean of all atoms": 0.04}, "gap_eV": {"r²SCAN+rVV10": 1.87, "HSE06-D3(BJ)": 2.27}, "dipole_e_Å": 0.42}, {"state": "the saddle", "is": "a saddle", "energy_eV": -0.26, "lengths_Å": {"As83–Si5": 2.38, "H84–Ge2": 2.05, "As83–H84": 1.69}, "angles_deg": {"H84–As83–Si5": 81, "As83–H84–Ge2": 116}, "imaginary_wavenumber_per_cm": 835, "stiff_vibrations_per_cm": [2114, 2123, 2130, 2251], "bonded_neighbours_Å": {"Ge2": "Si5 2.41, Si4 2.41, Si14 2.42", "Si5": "Si17 2.32, Si3 2.34, As83 2.38, Ge2 2.41", "As83": "H85 1.50, H86 1.52, H84 1.69, Si5 2.38", "H84": "As83 1.69"}, "loewdin_charges_e": {"Ge2": -0.25, "Si5": 0.11, "As83": 0.28, "H84": 0.06, "mean of all atoms": 0.04}, "gap_eV": {"r²SCAN+rVV10": 1.94, "HSE06-D3(BJ)": 2.33}, "dipole_e_Å": 0.28}, {"state": "the path's end", "is": "a minimum", "energy_eV": -2.13, "lengths_Å": {"As83–Si5": 2.39, "H84–Ge2": 1.54, "As83–H84": 3.83}, "stiff_vibrations_per_cm": [2050, 2146, 2149, 2169, 2211], "bonded_neighbours_Å": {"Ge2": "H84 1.54, Si5 2.38, Si14 2.38, Si4 2.38", "Si5": "Si3 2.34, Si17 2.36, Ge2 2.38, As83 2.39", "As83": "H86 1.51, H85 1.52, Si5 2.39", "H84": "Ge2 1.54"}, "loewdin_charges_e": {"Ge2": 0.01, "Si5": 0.13, "As83": 0.03, "H84": -0.02, "mean of all atoms": 0.04}, "gap_eV": {"r²SCAN+rVV10": 2.05, "HSE06-D3(BJ)": 2.48}, "dipole_e_Å": -0.04}]}, "structures": {"about": "Positions in Å of the reacting groups and the atoms that hold them, with the vacuum along +z. The slab is periodic in its plane, so two bonded atoms may be printed a cell apart. The minima and saddles are r²SCAN+rVV10's.", "the path's start": "Ge2 3.79 1.06 15.27; Si3 7.70 1.34 14.83; Si4 1.99 2.66 14.88; Si5 5.65 2.49 14.68; Si14 3.84 0.05 13.04; Si17 5.76 4.10 12.97; As83 5.94 3.59 16.84; H84 5.60 2.60 17.91; H85 5.10 4.76 17.27; H86 7.30 4.04 17.30", "the saddle": "Ge2 3.85 1.17 15.12; Si3 7.70 1.35 14.83; Si4 1.98 2.68 14.88; Si5 5.73 2.60 14.68; Si14 3.83 -0.01 13.02; Si17 5.77 4.15 12.95; As83 5.50 3.15 16.99; H84 4.61 1.71 16.95; H85 4.53 4.27 17.25; H86 6.66 3.58 17.86", "the path's end": "Ge2 3.84 1.34 14.88; Si3 7.69 1.34 14.86; Si4 1.90 2.72 14.88; Si5 5.79 2.70 14.93; Si14 3.84 -0.03 12.94; Si17 5.77 4.09 13.02; As83 5.78 3.59 17.15; H84 3.83 0.45 16.14; H85 4.27 3.76 17.15; H86 5.98 5.04 16.75"}, "run_times": ["relaxations with the learned potential PET-MAD and D3(BJ) (82 atoms): 34 s on 8 vCPUs (AMD EPYC).", "r²SCAN+rVV10 relaxation in our DFT code, with the learned potential PET-MAD choosing the steps, 9 runs (82 to 86 atoms): 38 to 77 s each on 16 vCPUs (AMD EPYC).", "r²SCAN+rVV10 single point in our DFT code, with a search for lower electronic states, 12 runs (82 to 86 atoms): 54 to 155 s each on 16 vCPUs (AMD EPYC).", "search for the step's paths with the learned potential PET-MAD and D3(BJ) (86 atoms): 1,064 s on 16 vCPUs (AMD EPYC).", "r²SCAN+rVV10 relaxation of a molecule in our DFT code, with the learned potential PET-MAD choosing the steps (4 atoms): 14 s on 8 vCPUs (AMD EPYC).", "r²SCAN+rVV10 single point of a molecule in our DFT code, with a search for lower electronic states (4 atoms): 15 s on 8 vCPUs (AMD EPYC).", "r²SCAN+rVV10 search for saddles and their ends in our DFT code, with the learned potential PET-MAD choosing the steps (86 atoms): 994 s on 16 vCPUs (Intel Xeon).", "search for the lowest product with the learned potential PET-MAD and D3(BJ) (86 atoms): 108 s on 16 vCPUs (Intel Xeon).", "rev-vdW-DF2 single point in our DFT code, with a search for lower electronic states, 2 runs (82 to 86 atoms): 43 to 154 s each on 16 vCPUs (AMD EPYC, Intel Xeon).", "RPBE single point in our DFT code, with a search for lower electronic states, 2 runs (82 to 86 atoms): 38 to 50 s each on 16 vCPUs (AMD EPYC, Intel Xeon).", "HSE06-D3(BJ) single point in our DFT code, with a search for lower electronic states (86 atoms): 17 s on one H100.", "ωB97M-V single point in our DFT code, with a search for lower electronic states (86 atoms): 44 s on one H100.", "rev-vdW-DF2 single point of a molecule in our DFT code, with a search for lower electronic states (4 atoms): 11 s on 8 vCPUs (AMD EPYC).", "RPBE single point of a molecule in our DFT code, with a search for lower electronic states (4 atoms): 7 s on 8 vCPUs (AMD EPYC).", "HSE06-D3(BJ) single point of a molecule in our DFT code, with a search for lower electronic states (4 atoms): 12 s on 8 vCPUs (AMD EPYC).", "HSE06-D3(BJ) single point in our DFT code, with a search for lower electronic states (82 atoms): 13 s on one H200.", "rev-vdW-DF2 single points on 3 structures in our DFT code, with a search for lower electronic states (86 atoms): 155 s on 16 vCPUs (AMD EPYC).", "RPBE single points on 3 structures in our DFT code, with a search for lower electronic states (86 atoms): 125 s on 16 vCPUs (AMD EPYC).", "HSE06-D3(BJ) single points on 3 structures in our DFT code, with a search for lower electronic states (86 atoms): 41 s on one H200.", "r²SCAN+rVV10 force constants by finite differences in our DFT code, 4 runs (82 to 86 atoms): 340 to 681 s each on 16 vCPUs (AMD EPYC).", "r²SCAN+rVV10 force constants by finite differences in our DFT code (4 atoms): 38 s on 8 vCPUs (AMD EPYC).", "single points of a molecule or a capped cluster in HSE06-D3(BJ), ωB97M-V, r²SCAN+rVV10, in a triple-zeta basis, in our DFT code, 5 runs (4 to 22 atoms): 3 to 29 s each on 8 vCPUs (AMD EPYC, Intel Xeon).", "CCSD(T) of a molecule or a capped cluster in a triple-zeta basis, with MP2 in a quadruple-zeta one, in our DFT code, 4 runs (18 to 22 atoms): 78 to 211 s each on 16 vCPUs (AMD EPYC).", "CCSD(T) of a molecule or a capped cluster in a triple-zeta basis, with MP2 in a quadruple-zeta one, in our DFT code (4 atoms): 5 s on 8 vCPUs (AMD EPYC)."]}